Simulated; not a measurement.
{"formula": "Hf2Co5AlB2", "space_group": "P4/mbm", "property": "magnetic ground state among collinear orders", "method": {"name": "r²SCAN", "program": "dft", "known_error": "On metals of V to Ni other than oxides and halides in our tests, it told rightly whether a magnet has a net moment or is an antiferromagnet in 82 of 96, made strong magnets' net moments 14% too large on average, and gave moments to 13 of 22 that have no magnetic order. Its competing phases and elements may have used any of our builds. Put on one zero, their energies agreed within 0.13 meV per atom in nine of ten, but about one magnetic run in fifty ended in another state."}, "notes": ["The moments are spins alone, and a site's is that within a sphere whose radius is about 0.4 of its atom's shortest bond.", "A label such as Co1 counts that element's sites, in the structure's order.", "The values with spin–orbit coupling rest on a further run, with no atom moved and the spins started along c. All the others leave it out.", "The polarisation is averaged over about 0.1 eV.", "Moments that are too large can reverse the polarisation's sign, as they do in iron.", "In our tests r²SCAN made most magnetic metals' net moments too large, a few by over half. A weak moment can be several times too large, and even a large one may not be real."], "caution": "Some of these results are doubtful; see the notes after them.", "structure": {"cell": {"a": 8.674, "c": 3.002}, "sites": [["Hf", "4g", 0.1771, 0.6771, 0], ["Co", "2c", 0, 0.5, 0.5], ["Co", "8j", 0.0681, 0.2233, 0.5], ["Al", "2a", 0, 0, 0], ["B", "4g", 0.3816, 0.8816, 0]], "relaxed_in": "r²SCAN", "starting_structure": "a calculated one from the Alexandria database"}, "values": {"magnetic_order": "ferromagnetic", "kind_of_order_is_decided_in_this_method": true, "net_moment_μB_per_formula_unit": 1.46, "magnetisation_T": 0.15, "site_moments_μB": {"Hf": -0.08, "Co1": -0.1, "Co2": 0.58, "B": -0.04}, "spin_polarisation_at_fermi_level_percent": 61, "with_spin_orbit": {"sizes_of_spin_moments_μB": {"Co": {"from": 0.03, "to": 0.58}}, "net_spin_moment_μB_per_formula_unit": 1.56}, "without_it_on_the_same_k_points": {"sizes_of_spin_moments_μB": {"Co": {"from": 0.03, "to": 0.59}}, "net_spin_moment_μB_per_formula_unit": 1.56}, "list_of_orders": [{"order": "parallel spins", "energy_meV_per_magnetic_atom": 0}, {"order": "spins opposed in none of the Co1–Co2 pairs at 2.47 Å, none of the Co2–Co2 pairs at 2.56 Å, none at 2.86 Å and all of the Co1–Co1 pairs at 3.00 Å", "energy_meV_per_magnetic_atom": 7.7}, {"order": "spins opposed in half of the Co1–Co2 pairs at 2.47 Å, none of the Co2–Co2 pairs at 2.56 Å, half at 2.86 Å and none of the Co1–Co1 pairs at 3.00 Å", "energy_meV_per_magnetic_atom": 8.6}]}, "ground_state": {"method": "r²SCAN", "program": "dft", "energy_above_hull_meV_per_atom": 0}, "notes_on_the_results": {"notes": ["By their coarse meshes of k-points, the list's energies can be several meV off.", "This is the lowest state found from 16 collinear starts. The list's distances and energies, per magnetic atom, are from rougher runs with fewer k-points, on the structure relaxed from parallel spins. With the two compared states relaxed and with the full k-points, the best other state lies 6.6 meV per magnetic atom higher. The list leaves out further states, from +13.8 up. The atoms that count as magnetic here are 4/5 of the Co."]}}